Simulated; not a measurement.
{"formula": "CuGaS2", "space_group": "I-42d", "property": "point defect", "of": {"defect": "Co on Cu's site"}, "method": {"name": "r²SCAN supercell at one k-point, searched from several starting structures in PBEsol, corrected for its size, and set against HSE06's band edges", "program": "VASP 6.6.1, with our DFT code for the band edges and the permittivity, and pydefect 0.10.1 for the correction", "known_error": "Twenty-nine levels of Ti to Cu, nearly all in tetrahedral semiconductors, were 0.2 eV from measured ones on average, but both in gaps of over 3.5 eV were 0.8 too high; formation energies were 0.5 eV off for Schottky and Frenkel pairs, nearly all in halides, and a like calculation of neutral oxygen vacancies was 0.8 eV off."}, "notes": ["Charges from +4 to −2 were calculated, in a supercell of 48 atoms whose images lie 9.9 Å apart. There, at one mean-value k-point, away from Γ, VASP relaxed 35 defect structures with PBEsol, and then, with r²SCAN, the best at each charge that the defect held. A relaxation stops, often at its first step in the second functional, once it is predicted to gain under 4 meV more in the first or 8 meV in the second, and that gain is counted. One that runs out of steps may have up to 50 meV left. The size correction (after Kumagai and Oba) uses a static permittivity of 9.5 to 10.2 by axis.", "Where Co has a partly filled d or f shell, its levels are less sure, since r²SCAN misplaces such a shell.", "Only the nearest neighbours are listed, so longer bonds may be left out.", "The remaining notes are on the crystal's structure and ground state.", "r²SCAN puts Cu's and Ag's filled d levels too high, so such a compound's gap is typically 0.6 to 1.1 eV too narrow, and can close."], "caution": "Some of these results are doubtful; see the notes after them.", "structure": {"cell": {"a": 5.319, "c": 10.511}, "sites": [["Cu", "4a", 0, 0, 0], ["Ga", "4b", 0, 0, 0.5], ["S", "8d", 0.25, 0.25, 0.125]], "relaxed_in": "r²SCAN", "starting_structure": "a measured one from the Crystallography Open Database"}, "values": {"host_band_gap_eV": 2.15, "stable_charges": [1, 0], "transition_levels": [{"charges": "+1/0", "above_valence_band_eV": 1.05, "below_conduction_band_eV": 1.1}], "formation_energy_with_fermi_level_at_valence_band_top_eV": {"+1": -0.79, "0": 0.25, "-1": 2.83}, "formation_energy_with_fermi_level_in_mid_gap_eV": 0.25, "growth_for_these_energies": {"favours_the_defect": "most", "chemical_potentials_from_elements_at_0_K_eV": {"Co": 0.0, "Cu": -0.25}, "in_equilibrium_with": ["elemental Co", "solid CoGa₂S₄ from the Materials Project"]}, "unpaired_electrons": {"+1": 3, "0": 2}, "capture_of_a_carrier": {"charge_before": 1, "captures": "electron", "zero_phonon_line_eV": 1.1, "relaxation_energy_eV": 0.22, "mean_phonon_energy_meV": 25, "huang_rhys_factor": 8.8, "classical_barrier_to_nonradiative_capture_eV": 0.89, "emission_peak_if_radiative_eV": 0.88, "emission_width_at_300_K_eV": 0.26}}, "ground_state": {"method": "r²SCAN", "program": "our DFT code", "energy_above_hull_meV_per_atom": 0, "magnetic_order": "none"}, "notes_on_the_results": {"notes": ["Aligned by the mean electrostatic potential, HSE06's valence-band top lies 0.71 eV below r²SCAN's, and its conduction-band bottom 0.18 eV above r²SCAN's, whose gap is 1.25 eV with the supercell's settings. Unless it is said below, a deep level stays put while those edges move, so its depth changes by that edge's shift.", "No negative state was found to be stable in the gap (though the crossing (0/−1) lies only 0.43 eV inside the conduction band).", "At a charge of +1, with three unpaired electrons and 84% of the atoms' spin on one Co, it has 4 S at 2.30 Å, where Cu had 4 S at 2.29 Å. At a charge of 0, with two unpaired electrons and 93% of the atoms' spin on one Co, it has 4 S at 2.26 to 2.31 Å, where Cu had 4 S at 2.29 Å.", "At a charge of +1 the defect can capture an electron from the conduction-band bottom, which frees 1.10 eV. The atoms then move, by 2.2 amu^½ Å in mass-weighted distance, and give 0.22 eV to phonons, so the emission peaks at 0.88 eV. Of that relaxation, 0.06 eV is the correction for the cell's size, mostly for the ions' polarisation beyond it. The motion and its forces are only those within the cell. By the forces that set off that motion, the phonons' mean energy is 25 meV, and so the Huang–Rhys factor is 8.8. That makes the band 0.17 eV wide at half its height in the cold, and 0.26 eV at 300 K. The two states' parabolas cross 0.89 eV up, which is the classical barrier to capture without light. Any error in HSE06's gap passes into these energies. Stiff modes rule the phonons' mean energy, so the Huang–Rhys factor is a lower bound. This isn't the light of a transition within Co's own d or f shells, which wasn't calculated. In our tests in GaN, this method's emission peaks were 0.15 to 0.9 eV too low.", "With the Fermi level at the valence-band top, the formation energy is 2.45 eV at a charge of +4, 0.54 eV at +2 and 5.73 eV at −2. By these runs those charges are never stable, and in a larger cell the defect may not keep them.", "With the Fermi level less than 0.79 eV above the valence-band top its energy is below zero, so it would form until it had pushed the Fermi level back."]}, "run_times": {"this_property": ["Our DFT code, r²SCAN single point (8 atoms, 75 k-points): 6 s on 4 vCPUs (AMD EPYC).", "Our DFT code, HSE06 single point (8 atoms, 5×5×5 k-mesh): 29 s on 16 vCPUs (AMD EPYC).", "Our DFT code, r²SCAN single point with band energies (8 atoms, 147 k-points, bands at 4 k-points): 5 s on 4 vCPUs (AMD EPYC).", "Our DFT code, r²SCAN DFPT Γ-point phonons, permittivity and Born charges with their ground state (8 atoms, 147 k-points, 147-point k-mesh for the density and further k-points of its own for the field's response): 31 s on 16 vCPUs (AMD EPYC).", "pydefect, finite-size charge corrections, 34 runs: 2 to 4 s each on 4 vCPUs, summing to 73 s.", "Its runs, timed or not, include those on the perfect crystal, and any on an element, but not those behind its hull of competing phases."]}}